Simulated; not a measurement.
{"material": "amorphous GeO₂", "defect": "Hf in place of Ge", "method": "These results are calculated by density functional theory, in the hybrid HSE06 unless a key names another functional. The film is modelled by 6 periodic cells, with no surface, which were chosen from 11 for a low energy and a wide gap. First the learned potential PET-MAD-S 1.6 quenched them from the melt at about 60 K/ps, with springs to keep hot anions from pairing. r²SCAN then aged each by keeping whichever of over 100 local disturbances lowered it, and r²SCAN+rVV10 relaxed it to zero stress. Plain r²SCAN then relaxed its atoms once more. Each site is a random Ge atom of a cell. The film only relaxes about the defect, and isn't melted or annealed with it, so an impurity that was there during growth may be bonded otherwise. Our plane-wave PAW DFT code relaxed each charge at fixed volume and spin, first in r²SCAN (500 eV) from distorted starts and from the neighbouring charges' structures, and then in HSE06 (450 eV) from the best of those, at the k-point (¼, ¼, ¼), with Γ too for the band edges. Spin–orbit coupling and zero-point motion are left out. Charged cells have Kumagai and Oba's correction, and vertical levels that of Gake et al., both in our own code, with the film's dielectric constants from perturbation theory in r²SCAN, at Γ in one to three of its cells.", "known_error": "In our tests, mostly on vacancies, H and main-group guests in oxides and nitrides, a site's thermodynamic level in HSE06 moved by 0.05 eV in VASP at the same structures (root mean square), by 0.2 in a cell four times as large, and by 0.2 with 60% more starts, which moved a mean of six sites by 0.1. Most hardly moved, and a few by 1 eV or more. Those starts moved HSE06's vertical levels by 0.4 eV, and formation energies in both HSE06 and r²SCAN by 0.2, apart from two sites in Si₃N₄. Where we compared them, HSE06's gaps of such cells lay from about 1.5 eV under measured ones (SiO₂ and AlN) to about 1 over (Nb₂O₅), so whether a level near an edge is in a real film's gap isn't settled.", "check_against_measurements": "In HSE06, eleven vertical levels in amorphous oxides were 0.9 eV from measured absorption, photoemission and detrapping energies (root mean square), which misses our bar of 0.6, though an absorption also has the attraction that these leave out. The error in a change was 1.2 eV, against 2.1 for predicting none. HSE06's thermodynamic levels in two silicate glasses failed against redox potentials in melts: under 80% of pairs were in order, and changes were worse than predicting none. A melt compensates each charge and these cells don't, and the errors follow the defect's charge, by about 1 eV for each unit.", "definitions": "A level is the Fermi level at which two relaxed charges are equal in energy, whatever barrier lies between them. A vertical level keeps the atoms of its first charge, and has no attraction between electron and hole. Each method's edges are its own highest filled and lowest empty levels of the same cell with nothing added. They can be tail states, and they and the film's own traps can lie on the miscoordinated atoms that a fast quench leaves. U is the level at which a charge gains an electron less that at which it loses one. It is given only at sites where every carrier is on or beside the defect, and the spin on the Hf changes in both steps with no bond between anions made or broken, so its mean needn't be the difference of the mean levels. A carrier counts as spread if under about half of it lies in a sphere of 15 atoms' volume. So small a cell can't hold a shallow, hydrogen-like state. A state with no unpaired electron is spin-restricted. Each method has its own state of each charge, which is the lowest that it found, except that one with a spread carrier has to be 0.7 eV lower to count, and one with a carrier trapped elsewhere 0.5 eV. Charges that weren't tried can be lower, as the film itself can trap further carriers. A bond is any contact within 0.45 Å of the covalent radii's sum that no third atom bridges at over 80°. Formation energies have the Fermi level at the method's own valence edge, and exchange atoms with hcp Hf and Ge. They leave out what the glass itself gained, where undoing the defect shows a gain. If the Hf held all the change, its formal valence would be the charge plus 4. An atom's spin or share is that in its Voronoi cell.", "charges_tried": ["+1", "0", "−1"], "site": "5 of 6", "place_angstrom": [2.19, 4.35, 8.9], "bonds_of_the_Ge_that_was_there_in_r2scan": "O at 1.74, O at 1.74, O at 1.74, O at 1.75 Å", "the_host_cells_atoms_by_number_of_bonds_in_r2scan": {"Ge": {"4": 36}, "O": {"2": 72}}, "structure_before_relaxing_made_from_the_r2scan_host": {"lattice_angstrom": [[12.326, -0.205, -0.277], [-0.206, 11.805, -0.128], [-0.279, -0.127, 11.4]], "positions_angstrom": {"Ge1": [4.34, 6.1, 3.84], "Ge2": [3.3, 0.14, 9.24], "Ge3": [5.08, 2.06, 2.57], "Ge4": [4.16, 5.97, 7.0], "Ge5": [8.89, 7.92, 3.61], "Ge6": [11.45, 9.47, 8.55], "Ge7": [5.05, 1.23, 6.77], "Ge8": [4.36, 2.43, 10.8], "Ge9": [7.1, 5.72, 4.65], "Ge10": [1.97, 9.57, 7.82], "Ge11": [6.59, 3.94, 7.17], "Ge12": [1.63, 4.59, 3.51], "Ge13": [11.07, 9.94, 3.8], "Ge14": [8.91, 7.89, 9.43], "Ge15": [0.25, 2.47, 1.56], "Ge16": [8.96, 4.91, 8.85], "Ge17": [4.72, 11.15, 3.91], "Ge18": [4.97, 8.71, 7.75], "Ge19": [1.49, 6.27, 11.2], "Ge20": [6.52, 8.93, 5.05], "Ge21": [4.21, 7.78, 1.2], "Ge22": [-0.07, 11.8, -0.16], "Ge23": [9.91, 2.14, 8.42], "Ge24": [1.78, 11.07, 4.94], "Ge25": [0.57, 1.84, 8.25], "Ge26": [-0.16, 6.57, 2.27], "Ge27": [1.33, 9.04, 0.97], "Ge28": [6.85, 10.15, 9.62], "Ge29": [10.08, 4.5, 0.68], "Ge30": [7.22, 1.48, 10.13], "Ge31": [10.77, -0.15, 6.56], "Ge32": [2.85, 2.35, 4.96], "Ge33": [10.52, 0.23, 1.87], "Ge34": [8.05, 2.21, 1.78], "Ge35": [7.4, 8.48, 0.58], "O36": [3.23, 10.33, 4.32], "O37": [3.37, 3.57, 9.93], "O38": [3.03, 5.42, 2.92], "O39": [0.95, 1.52, 0.26], "O40": [9.11, 6.57, 8.31], "O41": [0.83, 5.72, 1.1], "O42": [0.9, 7.92, 10.92], "O43": [11.26, 3.22, 0.68], "O44": [4.82, 0.31, 2.57], "O45": [10.51, 10.1, 7.22], "O46": [8.13, 7.38, 10.91], "O47": [8.25, 8.95, 4.89], "O48": [11.92, 1.11, 2.44], "O49": [7.26, 4.5, 8.68], "O50": [7.61, 4.64, 5.91], "O51": [4.96, 4.43, 6.87], "O52": [0.27, 5.69, 3.72], "O53": [1.84, 3.76, 5.03], "O54": [7.19, -0.01, 9.24], "O55": [3.48, 6.52, 0.2], "O56": [4.59, 0.12, 8.04], "O57": [5.86, 2.55, 9.88], "O58": [3.05, 9.11, 1.33], "O59": [0.45, 8.76, 8.11], "O60": [2.81, 5.73, 8.04], "O61": [5.49, 0.42, 5.3], "O62": [8.57, 6.21, 3.86], "O63": [5.26, 9.51, 9.26], "O64": [1.95, 0.91, 4.52], "O65": [11.51, 1.82, 9.05], "O66": [6.77, 2.4, 2.94], "O67": [8.04, 8.41, 2.18], "O68": [6.19, 7.2, 5.11], "O69": [1.93, 1.17, 9.05], "O70": [0.47, 10.14, 4.3], "O71": [5.85, 9.59, 6.51], "O72": [3.6, 6.4, 5.4], "O73": [4.69, 7.49, 2.85], "O74": [10.52, 8.55, 9.69], "O75": [5.76, 5.04, 3.75], "O76": [10.76, 0.04, 0.12], "O77": [9.85, 3.79, 7.83], "O78": [0.74, 10.65, 0.89], "O79": [4.7, 2.92, 1.1], "O80": [6.48, 2.19, 7.13], "O81": [3.96, 0.72, 10.73], "O82": [5.35, 7.01, 7.78], "O83": [0.32, 8.25, 2.21], "O84": [8.77, 2.19, 9.74], "O85": [7.5, 10.12, -0.07], "O86": [5.73, 8.04, 0.39], "O87": [-0.04, 0.96, 6.87], "O88": [5.91, 9.89, 3.72], "O89": [9.18, 1.11, 2.51], "O90": [10.6, 8.24, 3.83], "O91": [9.54, 0.94, 7.18], "O92": [7.43, 1.29, 0.43], "O93": [7.95, 9.15, 8.67], "O94": [2.52, 10.31, 9.31], "O95": [3.27, 8.54, 7.31], "O96": [9.59, 4.95, 10.46], "O97": [1.19, 3.42, 7.83], "O98": [1.78, 10.89, 6.68], "O99": [1.07, 5.17, 9.96], "O100": [1.54, 3.29, 2.34], "O101": [10.51, 5.95, 1.6], "O102": [3.54, 2.09, 6.54], "O103": [10.4, 10.38, 2.26], "O104": [-0.26, 11.12, 9.6], "O105": [10.32, 11.2, 4.77], "O106": [8.61, 3.82, 1.36], "O107": [4.12, 2.75, 3.84], "Hf108": [2.19, 4.35, 8.9]}}, "gap_in_hse06_ev": 5.19, "gap_in_r2scan_ev": 3.9, "levels": [{"charges": "+1/0", "above_valence_edge_in_hse06_ev": 1.05, "below_conduction_edge_in_hse06_ev": 4.14, "above_valence_edge_in_r2scan_ev": 0.32, "notes_on_hse06": ["Here the spin changes on the atoms beside the Hf, and hardly on the Hf itself."]}, {"charges": "0/−1", "above_valence_edge_in_hse06_ev": null, "below_conduction_edge_in_hse06_ev": null, "notes_on_hse06": ["Here there is no value, as a carrier is spread over the cell at charge −1."]}], "vertical_levels": [{"from_charge": "+1", "to_charge": "0", "above_valence_edge_in_hse06_ev": 3.18, "below_conduction_edge_in_hse06_ev": 2.01}, {"from_charge": "0", "to_charge": "+1", "above_valence_edge_in_hse06_ev": -0.36, "below_conduction_edge_in_hse06_ev": 5.56, "notes_on_hse06": ["Here it lies within the valence band."]}], "states_in_hse06": [{"charge": "+1", "unpaired_electrons": 1, "carriers": "on or beside the defect", "lowest_of_the_charges_tried_at_fermi_levels": "below 1.05 eV", "formation_energy_in_r2scan_ev": -5.55, "correction_included_in_hse06_ev": 0.4, "bonds_of_the_added_Hf": "O at 1.96, O at 1.96, O at 2.04, O at 2.16, O at 2.31, O at 2.37, O at 2.62 Å", "atoms_with_most_spin": [{"atom": "O99", "spin": 0.7, "from_the_added_atom_angstrom": 2.2, "bonds": "Ge at 1.77, Hf at 2.16 Å"}, {"atom": "O60", "spin": 0.28, "from_the_added_atom_angstrom": 2.0, "bonds": "Ge at 1.74, Hf at 2.04 Å"}], "unpaired_electrons_tried_in_either_method": [1], "starts": {"HSE06": 3, "r²SCAN": 9}, "largest_force_ev_per_angstrom": 0.041, "relaxed_positions_of_atoms_that_moved_over_0.15_angstrom": {"Ge2": [3.13, 0.25, 9.35], "Ge3": [5.18, 2.13, 2.7], "Ge4": [3.94, 6.3, 7.0], "Ge5": [8.9, 7.88, 3.76], "Ge7": [4.88, 1.32, 6.9], "Ge8": [4.38, 2.39, 10.95], "Ge9": [7.0, 5.83, 4.76], "Ge11": [6.27, 4.09, 7.41], "Ge12": [1.71, 4.56, 3.34], "Ge18": [4.97, 8.83, 7.85], "Ge19": [1.65, 6.29, 10.92], "Ge23": [9.73, 2.11, 8.33], "Ge25": [0.35, 1.75, 8.13], "Ge26": [-0.03, 6.49, 1.92], "Ge27": [1.44, 9.04, 0.72], "Ge28": [6.83, 10.09, 9.8], "Ge30": [7.26, 1.39, 10.28], "Ge31": [10.55, -0.26, 6.53], "Ge35": [7.5, 8.39, 0.69], "O36": [3.17, 10.34, 4.11], "O37": [3.46, 3.44, 9.94], "O39": [0.9, 1.49, 0.12], "O41": [0.86, 5.65, 0.65], "O42": [1.06, 7.93, 10.64], "O45": [10.22, 10.03, 7.26], "O46": [8.3, 7.34, 11.06], "O48": [12.05, 1.03, 2.36], "O49": [7.09, 4.56, 8.87], "O50": [7.2, 4.83, 6.14], "O51": [4.57, 4.6, 7.35], "O52": [0.36, 5.65, 3.39], "O54": [7.22, -0.1, 9.39], "O56": [4.48, 0.29, 8.22], "O57": [5.88, 2.39, 10.04], "O58": [3.16, 9.16, 1.04], "O59": [0.36, 8.91, 7.9], "O60": [2.41, 5.83, 7.7], "O61": [5.12, 0.48, 5.42], "O62": [8.57, 6.21, 4.13], "O65": [11.33, 1.79, 8.95], "O66": [6.86, 2.44, 3.06], "O67": [7.98, 8.28, 2.34], "O68": [6.1, 7.34, 5.08], "O69": [1.92, 1.41, 8.86], "O73": [4.57, 7.62, 2.78], "O77": [9.56, 3.74, 7.73], "O78": [0.73, 10.6, 0.7], "O79": [4.79, 2.95, 1.21], "O80": [6.24, 2.36, 7.18], "O81": [3.74, 0.75, 10.89], "O83": [0.51, 8.15, 1.94], "O85": [7.51, 10.04, 0.08], "O86": [5.86, 7.88, 0.38], "O87": [-0.16, 0.62, 6.92], "O88": [5.97, 10.05, 3.86], "O89": [9.34, 1.2, 2.61], "O91": [9.39, 0.92, 7.08], "O92": [7.55, 1.23, 0.59], "O93": [7.84, 9.03, 8.82], "O94": [2.34, 10.43, 9.29], "O96": [9.61, 4.8, 10.38], "O97": [0.85, 3.29, 7.53], "O98": [1.98, 10.92, 6.59], "O99": [1.46, 5.24, 9.51], "O100": [1.64, 3.24, 2.2], "O101": [10.6, 5.94, 1.42], "O102": [3.42, 2.34, 6.65], "O104": [-0.39, 11.15, 9.5], "O105": [10.19, 11.13, 4.74], "O107": [4.2, 2.79, 3.98], "Hf108": [2.57, 3.88, 8.25]}}, {"charge": "0", "unpaired_electrons": 0, "lowest_of_the_charges_tried_at_fermi_levels": "above 1.05 eV", "formation_energy_in_r2scan_ev": -5.23, "bonds_of_the_added_Hf": "O at 1.91, O at 1.94, O at 1.97, O at 1.99, O at 2.60 Å", "unpaired_electrons_tried_in_either_method": [0], "starts": {"HSE06": 1, "r²SCAN": 8}, "largest_force_ev_per_angstrom": 0.019, "relaxed_positions_of_atoms_that_moved_over_0.15_angstrom": {"Ge2": [3.18, 0.3, 9.33], "Ge3": [5.19, 2.05, 2.71], "Ge4": [4.18, 6.01, 6.81], "Ge7": [4.96, 1.31, 6.87], "Ge8": [4.42, 2.43, 10.96], "Ge25": [0.35, 1.68, 8.12], "Ge30": [7.26, 1.4, 10.25], "Ge31": [10.54, -0.29, 6.55], "Ge34": [8.13, 2.19, 1.91], "O36": [3.13, 10.36, 4.15], "O37": [3.47, 3.53, 10.05], "O45": [10.21, 10.05, 7.35], "O50": [7.69, 4.56, 5.8], "O51": [5.08, 4.55, 6.56], "O56": [4.55, 0.32, 8.23], "O57": [5.91, 2.46, 10.04], "O58": [3.09, 9.11, 1.18], "O59": [0.37, 8.94, 7.96], "O60": [2.81, 5.54, 7.69], "O61": [5.24, 0.37, 5.44], "O65": [11.36, 1.63, 8.99], "O66": [6.87, 2.36, 3.09], "O69": [1.91, 1.46, 8.92], "O70": [0.41, 10.16, 4.47], "O72": [3.65, 6.55, 5.24], "O79": [4.85, 2.91, 1.24], "O81": [3.79, 0.79, 10.87], "O87": [-0.14, 0.52, 6.92], "O89": [9.29, 1.12, 2.62], "O91": [9.43, 0.95, 7.08], "O92": [7.57, 1.24, 0.56], "O93": [7.85, 9.04, 8.76], "O94": [2.37, 10.49, 9.33], "O95": [3.19, 8.56, 7.46], "O96": [9.47, 4.86, 10.5], "O97": [0.71, 3.25, 7.54], "O98": [2.02, 10.97, 6.66], "O99": [1.09, 5.2, 9.8], "O102": [3.5, 2.28, 6.65], "O105": [10.14, 11.06, 4.77], "Hf108": [2.15, 4.04, 8.68]}}, {"charge": "−1", "unpaired_electrons": 1, "carriers": "some spread over the cell", "bonds_of_the_added_Hf": "O at 1.92, O at 1.94, O at 1.97, O at 1.99, O at 2.60 Å", "atoms_with_most_spin": [{"atom": "Ge6", "spin": 0.02, "from_the_added_atom_angstrom": 6.5, "bonds": "O at 1.74, O at 1.74, O at 1.76, O at 1.76 Å"}], "unpaired_electrons_tried_in_either_method": [1], "starts": {"HSE06": 2, "r²SCAN": 7}, "largest_force_ev_per_angstrom": 0.017, "relaxed_positions_of_atoms_that_moved_over_0.15_angstrom": {"Ge2": [3.18, 0.29, 9.33], "Ge3": [5.18, 2.06, 2.72], "Ge4": [4.18, 6.02, 6.83], "Ge7": [4.96, 1.3, 6.87], "Ge8": [4.41, 2.43, 10.96], "Ge25": [0.35, 1.67, 8.12], "Ge30": [7.26, 1.4, 10.26], "Ge31": [10.53, -0.3, 6.54], "O36": [3.14, 10.35, 4.16], "O37": [3.46, 3.53, 10.05], "O45": [10.2, 10.04, 7.34], "O51": [5.08, 4.54, 6.59], "O56": [4.54, 0.31, 8.23], "O57": [5.91, 2.46, 10.04], "O58": [3.1, 9.13, 1.15], "O59": [0.37, 8.92, 7.96], "O60": [2.8, 5.54, 7.71], "O61": [5.25, 0.39, 5.44], "O65": [11.35, 1.64, 8.99], "O66": [6.86, 2.36, 3.09], "O69": [1.91, 1.46, 8.93], "O70": [0.41, 10.17, 4.46], "O72": [3.64, 6.54, 5.26], "O79": [4.84, 2.92, 1.24], "O81": [3.78, 0.79, 10.88], "O86": [5.78, 7.9, 0.31], "O87": [-0.15, 0.54, 6.9], "O89": [9.31, 1.15, 2.62], "O91": [9.41, 0.94, 7.07], "O92": [7.56, 1.23, 0.57], "O93": [7.85, 9.04, 8.76], "O94": [2.37, 10.48, 9.33], "O95": [3.2, 8.56, 7.45], "O97": [0.71, 3.25, 7.54], "O98": [2.01, 10.98, 6.67], "O102": [3.5, 2.28, 6.66], "O105": [10.13, 11.06, 4.76], "Hf108": [2.13, 4.04, 8.69]}}]}